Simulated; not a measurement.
{"formula": "Y2Cu2O2TeS", "space_group": "P4mm", "property": "effective masses", "method": {"name": "r²SCAN without spin–orbit coupling or phonons, as the bare bands' conductivity masses, averaged over each edge's carriers at 300 K", "program": "The DFT code and BoltzTraP2 26.3.1", "known_error": "In our tests against HSE06 with spin–orbit coupling, r²SCAN's mean masses were 8% off for the electrons of 12 semiconductors and 13% off for the holes of nine, which were mostly too light."}, "notes": ["A carrier's mass is the harmonic mean over directions.", "The distance to the next band is the least at one k-point, among the states within 0.1 eV of the edge.", "Spin–orbit coupling on its heavy atoms can change the masses markedly.", "The remaining notes are on the crystal's structure and ground state.", "r²SCAN puts Cu's and Ag's filled d levels too high, so such a compound's gap is typically 0.6 to 1.1 eV too narrow, and can close.", "With spin–orbit coupling a gap in r²SCAN is usually too narrow, so it needn't be nearer the real one than the gap without."], "caution": "Some of these results are doubtful; see the notes after them.", "structure": {"cell": {"a": 3.901, "c": 8.861}, "sites": [["Y", "1a", 0, 0, 0], ["Y", "1b", 0.5, 0.5, 0.2482], ["Cu", "2c", 0.5, 0, 0.6733], ["O", "2c", 0.5, 0, 0.1242], ["Te", "1a", 0, 0, 0.4635], ["S", "1b", 0.5, 0.5, 0.8219]], "relaxed_in": "r²SCAN", "starting_structure": "a calculated one from the Open Quantum Materials Database"}, "values": {"electron_mass_mₑ": 0.48, "electron_masses_by_direction_mₑ": {"in the ab plane": 0.41, "along c": 0.75}, "electron_density_of_states_mass_mₑ": 0.47, "effective_density_of_conduction_states_at_300_K_per_cm3": 8.1e+18, "conduction_bottom_at": "Γ", "distance_to_the_next_conduction_band_eV": 1.04, "hole_mass_mₑ": 0.62, "hole_masses_by_direction_mₑ": {"in the ab plane": 0.44, "along c": 4.0}, "hole_density_of_states_mass_mₑ": 4.0, "effective_density_of_valence_states_at_300_K_per_cm3": 2e+20, "valence_top_at": "Γ", "distance_to_the_next_valence_band_eV": 0.0}, "ground_state": {"method": "r²SCAN", "program": "dft", "energy_above_hull_meV_per_atom": 98, "magnetic_order": "none"}, "notes_on_the_results": {"notes": ["Two bands meet at the valence top, to within 5 meV.", "HSE06 puts the valence top at R, so the holes' masses may differ from these."]}, "run_times": {"this_property": ["r²SCAN single point with band energies, 3 runs (8 atoms, 64 k-points): from 7 s (bands at 1 k-point) to 19 s (bands at 152 k-points) on 4 vCPUs (Intel Xeon), summing to 38 s.", "r²SCAN single point with band energies, 4 runs (8 atoms, 64 k-points): from 8 s (bands at 245 k-points) to 16 s (bands at 320 k-points) on 16 vCPUs (AMD EPYC), summing to 42 s.", "BoltzTraP2, band interpolation and Boltzmann transport (8 atoms, 3 bands, 670 irreducible k-points): 22 s on 4 vCPUs (AMD EPYC).", "Together these used 15 vCPU-minutes."]}}